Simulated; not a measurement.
{"formula": "BaPt2SnBi", "space_group": "P2_1/m", "property": "electric field gradients and quadrupole couplings", "method": {"name": "r²SCAN+rVV10", "program": "dft", "known_error": "These runs use's own PAW data, which differ from the ground state's."}, "notes": ["Spin–orbit coupling is left out, which can move the gradients at and beside Pt, Sn and Bi. In our tests it moved some heavy elements' by next to nothing, and Bi's in Bi₂Se₃ by over half."], "caution": "Some of these results are doubtful; see the notes after them.", "values": {"sites": {"Ba": {"Vzz_1e21_V_per_m2": -3.81, "asymmetry": 0.75, "isotope": "137Ba", "quadrupole_coupling_size_MHz": 21.7, "highest_NQR_line_MHz": 11.8}, "Pt1": {"Vzz_1e21_V_per_m2": -3.9, "asymmetry": 0.79}, "Pt2": {"Vzz_1e21_V_per_m2": -11.4, "asymmetry": 0.87}, "Sn": {"Vzz_1e21_V_per_m2": -9.75, "asymmetry": 0.3}, "Bi": {"Vzz_1e21_V_per_m2": 14.9, "asymmetry": 0.22, "Vzz_axis": "at 77° to its shortest bond (to Pt)", "isotope": "209Bi", "quadrupole_coupling_size_MHz": 153, "highest_NQR_line_MHz": 25.3}}}, "structure": {"cell": {"a": 4.844, "b": 4.77, "c": 10.774, "beta": 91.86}, "sites": [["Ba", "2e", 0.235, 0.25, 0.2476], ["Pt", "2e", 0.2591, 0.25, 0.6145], ["Pt", "2e", 0.821, 0.25, 0.0047], ["Sn", "2e", 0.7514, 0.25, 0.5005], ["Bi", "2e", 0.3035, 0.25, 0.8761]], "relaxed_in": "r²SCAN+rVV10", "starting_structure": "a calculated one from the Open Quantum Materials Database"}, "ground_state": {"method": "r²SCAN+rVV10", "program": "dft", "energy_above_hull_meV_per_atom": 11, "magnetic_order": "none"}, "notes_on_the_results": {"notes": ["The gradients are for atoms at rest. Vzz is the tensor's principal value of largest size. A coupling is the size of eQVzz/h, for the isotope's tabulated quadrupole moment Q (Stone, IAEA, INDC(NDS)-0833, 2021, and for Bi arXiv:2503.19488). A site's number counts its element's sites in the structure's order.", "By Löwdin's projections in the DFT code, Bi's p orbital along the axis of Vzz holds 1.07 electrons, and the two across it 1.11 each on average. These counts move charge from anions to cations, so they compare only between sites with like neighbours, and to about 0.03 electron. In our tests an imbalance of under 0.2 electron followed the gradient poorly.", "The gradient at Pt1 and Pt2 is what is left of large parts that cancel.", "At Ba, Pt1, Pt2 and Sn, a coarser mesh of k-points may change the gradient by up to a quarter, or by 0.04 × 10²¹ V/m² where it is small.", "We haven't compared a gradient at Pt1 and Pt2 with measurement, so the known error doesn't cover it.", "Where the asymmetry is near 1, Vzz's sign and axis say little.", "The remaining notes are on the crystal's structure and ground state.", "The crystal lies 11 meV per atom above another structure of this formula, one from OQMD in space group P2_1/m too but with its atoms arranged differently."]}, "run_times": {"this_property": ["r²SCAN+rVV10 single point with electric field gradients (10 atoms, 1,620 k-points): 33 s on 16 vCPUs (AMD EPYC).", "r²SCAN+rVV10 single point with electric field gradients on a coarser k-mesh as a check (10 atoms, 770 k-points): 2.2 min on 4 vCPUs (Intel Xeon).", "r²SCAN+rVV10 single point (10 atoms, 360 k-points): 20 s on 16 vCPUs (AMD EPYC).", "Together these used 23 vCPU-minutes."]}}